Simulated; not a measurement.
{"material": "amorphous SiO₂/largely crystalline HfO₂ with an oxide layer of 50% Ga and 50% Sn", "family": "dipole layers between amorphous silica and largely crystalline hafnia", "design": {"dopant": "Sn", "codopant": "Ga", "share": 50}, "added_cations_1e14_per_cm2": {"Ga": 3.63, "Sn": 3.63}, "method": "Learned potentials made this structure. NEP89 quenched the two films, and PET-MAD relaxed them, and then, with every mass set to 25 u, melted the middle of the stack at 5000 K, held it at 3200 K for 4.5 ps, cooled it to 1400 K in 9 ps and then to 100 K, and relaxed it. r²SCAN at 500 eV (PAW, Γ point, dipole correction) then relaxed it for up to 12 steps, towards 0.12 eV/Å. Atoms tagged 0 stayed where the potentials put them, and those tagged 2 moved as one body. The undoped stacks' and crystalline oxides' values were calculated beforehand in the DFT code, with the same PAW files. A threshold shift is the vacuum step of a blank, which is the same stack with a layer of HfO₂, less this stack's.", "check_against_measurements": "This method missed its check: for six elements, differences between mean shifts were 0.32 V off, where 0.25 was allowed and predicting no change gives 0.44. That supports a large change's direction, and not its size. The other quantities are unchecked. No measured shift was compared for Ga. No measured shift was compared for Sn.", "limits": "There is no silicon channel, gate metal or fixed charge, and the layer was put at the interface by hand. The potentials have no explicit long-range electrostatics. PET-MAD's energies favour large dipoles more than r²SCAN's do, so it probably exaggerates differences between layers. The slab's free faces can set its gap. The melt's height is fixed by an assumed volume for each oxide, which the added thickness mostly repeats.", "note": "This is one small glass. Its step scatters from glass to glass by 0.6 to 1.2 V, depending on the layer, so only the mean of many is a prediction. A state's shares are as the DFT code divides it among the atoms, and another division would give other shares.", "zero_of_the_shifts": "The blank only adds HfO₂ to HfO₂, which should shift nothing, yet its vacuum step lies 0.26 ± 0.05 V from that of the stack with no layer, for an unknown cause. So the zero of these shifts is unsure by about that much, and those from the blank were mostly more negative than the measured ones.", "threshold_shift_of_all_cells_V": {"mean": 0.035, "standard_error": 0.071, "cells": 122, "mean_from_the_stack_with_no_layer": 0.296}, "r2SCAN": {"vacuum_step_hafnia_less_silica_eV": -1.302, "slab_gap_eV": 1.529, "highest_filled_state_shares": {"Si": 0.02, "O": 0.96, "Hf": 0.0, "Ga": 0.02, "Sn": 0.0}, "lowest_empty_state_shares": {"Si": 0.03, "O": 0.53, "Hf": 0.02, "Ga": 0.01, "Sn": 0.42}, "threshold_shift_V": -0.78, "largest_force_left_eV_per_angstrom": 0.299, "dopants": {"Ga": {"effective_coordination_number": 3.8, "oxygen_bond_angstrom": 1.837, "share_of_its_oxygens_on_Si": 0.81, "share_of_its_oxygens_on_Hf": 0.19}, "Sn": {"effective_coordination_number": 5.24, "oxygen_bond_angstrom": 2.04, "share_of_its_oxygens_on_Si": 0.3, "share_of_its_oxygens_on_Hf": 0.75}}, "Si_O_Si_bridges": 39, "oxygens_on_one_Si": 18, "O_O_bonds": 0}, "structure_from_the_learned_potentials": {"cell_angstrom": [10.5, 10.5, 29.0], "elements": "Si Si Si O O Si O Si O O O O O Si O Si O Si O O O Si O O Si O O O O O Si Si Si O Si Si O Si O O O O Si O Si O O O O O Si Si O O O Si Si O O O Si O O Si O O O O O O O O Hf O O O Hf O O O O O O O O O O O Hf Hf O O O O Hf O Hf Hf Hf Hf Hf O O O O Hf O Hf O Hf Hf O O O O Hf O O Hf O Hf Hf Hf O O Hf Hf O Hf Hf O O O O Hf O O O O O O O O O O O O Ga Sn Ga O Sn Ga O O O Sn O O Sn O O O O Ga O", "tags": "1000001001111010101000100000111111001100000110100011111111101111011010001222122122122221111112211121212112121222112111222112211122122121112212211111111111111111111111", "positions_angstrom": [[3.77, 4.522, 11.025], [4.351, 6.326, 8.822], [2.448, 8.462, 7.973], [2.838, 4.144, 6.133], [7.627, 9.33, 5.275], [5.653, 1.527, 7.722], [4.824, 0.993, 9.004], [7.677, 0.293, 5.97], [6.146, 0.677, 6.403], [7.75, 1.14, 19.768], [8.642, 7.089, 12.459], [4.016, 6.043, 10.42], [6.098, 3.453, 14.288], [7.079, 5.138, 6.075], [8.18, 10.092, 11.304], [1.261, 4.443, 6.383], [2.882, 4.565, 12.519], [0.442, 7.311, 6.324], [2.902, 0.433, 10.735], [1.574, 8.473, 6.589], [0.241, 3.421, 5.582], [9.214, 2.897, 5.898], [8.614, 4.623, 11.276], [8.537, 1.519, 5.239], [8.112, 7.9, 5.905], [5.745, 7.101, 8.664], [7.882, 7.853, 7.526], [10.353, 6.924, 7.774], [0.235, 3.164, 10.207], [0.37, 10.48, 11.121], [0.038, 7.612, 9.262], [9.491, 10.228, 10.357], [8.883, 6.173, 11.147], [10.346, 6.553, 10.456], [7.291, 6.694, 8.515], [4.309, 4.074, 6.811], [3.126, 7.882, 13.209], [5.463, 4.644, 15.124], [3.362, 9.729, 8.321], [4.557, 2.524, 7.124], [8.149, 4.062, 5.514], [8.451, 0.153, 7.387], [8.473, 1.536, 8.256], [9.571, 8.907, 9.452], [3.228, 0.674, 9.165], [7.405, 5.312, 7.667], [1.515, 8.261, 9.281], [3.285, 7.091, 7.887], [7.002, 2.208, 8.325], [9.685, 7.836, 5.471], [8.035, 0.737, 12.54], [0.626, 4.559, 14.685], [7.862, 6.717, 9.98], [2.725, 3.84, 10.029], [1.516, 2.132, 12.3], [2.64, 9.136, 14.11], [1.691, 0.559, 11.824], [9.169, 1.108, 9.6], [9.582, 8.212, 16.358], [4.376, 4.826, 8.246], [2.51, 2.991, 13.278], [4.204, 4.372, 16.149], [3.904, 9.953, 14.74], [1.446, 3.289, 9.205], [0.984, 4.418, 8.002], [2.116, 1.807, 8.646], [6.495, 1.135, 12.544], [9.368, 2.627, 7.496], [1.592, 5.956, 14.683], [7.318, 6.586, 5.341], [1.026, 5.926, 5.745], [5.529, 4.662, 5.886], [1.397, 9.869, 19.69], [3.855, 6.404, 21.939], [6.342, 1.158, 23.698], [3.855, 9.904, 21.94], [6.76, 2.99, 19.581], [6.384, 6.405, 21.741], [1.137, 6.4, 21.762], [0.11, 2.907, 18.119], [6.341, 4.656, 23.695], [3.543, 1.15, 23.759], [5.226, 1.032, 20.144], [8.782, 8.152, 23.761], [1.097, 4.651, 23.718], [6.342, 8.161, 23.691], [9.111, 2.897, 21.947], [10.359, 4.982, 16.098], [6.64, 9.935, 19.567], [3.865, 8.142, 18.308], [5.203, 8.261, 19.952], [0.011, 4.626, 20.028], [3.834, 2.163, 13.415], [6.384, 9.911, 21.737], [2.394, 6.401, 23.342], [0.013, 1.232, 20.09], [1.296, 6.455, 19.596], [9.393, 4.495, 18.136], [10.229, 1.149, 22.241], [8.57, 10.04, 15.671], [7.635, 9.902, 23.326], [4.898, 7.906, 16.558], [1.138, 9.902, 21.761], [6.875, 0.56, 15.701], [2.188, 6.967, 17.663], [2.393, 2.9, 23.341], [2.508, 8.073, 19.937], [10.226, 4.649, 22.244], [7.971, 9.865, 17.889], [7.635, 6.402, 23.328], [2.394, 9.902, 23.342], [9.111, 9.9, 21.945], [10.454, 9.848, 18.359], [5.347, 4.56, 20.14], [6.386, 2.9, 21.739], [1.414, 2.91, 19.63], [9.102, 1.892, 12.455], [7.53, 6.954, 17.879], [7.634, 2.898, 23.328], [3.542, 8.151, 23.758], [4.973, 4.654, 22.222], [9.312, 1.183, 18.3], [6.488, 6.411, 19.612], [1.139, 2.896, 21.759], [3.857, 2.903, 21.943], [3.933, 1.135, 18.606], [5.467, 9.763, 15.848], [2.514, 4.78, 19.453], [4.972, 8.155, 22.22], [4.974, 1.154, 22.221], [6.698, 5.274, 15.979], [1.098, 8.153, 23.719], [8.781, 4.648, 23.759], [10.342, 4.407, 13.324], [10.227, 8.152, 22.244], [7.829, 4.839, 19.529], [2.8, 9.939, 18.157], [2.795, 2.717, 18.072], [1.098, 1.153, 23.718], [8.784, 1.148, 23.76], [6.994, 8.443, 15.22], [9.112, 6.401, 21.949], [3.541, 4.653, 23.756], [7.744, 8.223, 19.991], [2.512, 1.146, 20.041], [5.265, 10.106, 17.921], [1.768, 3.38, 14.666], [3.196, 6.177, 13.709], [0.778, 7.134, 16.199], [6.55, 7.004, 16.308], [10.238, 6.463, 18.2], [9.123, 8.221, 18.449], [9.851, 3.411, 11.814], [4.833, 6.232, 18.407], [9.62, 0.985, 16.359], [1.65, 8.681, 15.304], [4.053, 4.38, 18.12], [8.448, 10.099, 13.673], [10.481, 8.104, 20.15], [7.105, 8.355, 12.785], [8.118, 2.918, 18.004], [4.892, 5.824, 14.129], [5.093, 3.707, 11.351], [5.322, 2.758, 18.221], [5.506, 2.621, 12.806], [1.901, 10.194, 13.139]]}, "structure_after_r2SCAN": {"cell_angstrom": [10.5, 10.5, 29.0], "elements": "Si Si Si O O Si O Si O O O O O Si O Si O Si O O O Si O O Si O O O O O Si Si Si O Si Si O Si O O O O Si O Si O O O O O Si Si O O O Si Si O O O Si O O Si O O O O O O O O Hf O O O Hf O O O O O O O O O O O Hf Hf O O O O Hf O Hf Hf Hf Hf Hf O O O O Hf O Hf O Hf Hf O O O O Hf O O Hf O Hf Hf Hf O O Hf Hf O Hf Hf O O O O Hf O O O O O O O O O O O O Ga Sn Ga O Sn Ga O O O Sn O O Sn O O O O Ga O", "tags": "1000001001111010101000100000111111001100000110100011111111101111011010001222122122122221111112211121212112121222112111222112211122122121112212211111111111111111111111", "positions_angstrom": [[3.828, 4.475, 10.975], [4.351, 6.326, 8.822], [2.448, 8.462, 7.973], [2.838, 4.144, 6.133], [7.627, 9.33, 5.275], [5.653, 1.527, 7.722], [4.838, 0.986, 9.008], [7.677, 0.293, 5.97], [6.146, 0.677, 6.403], [8.369, 1.262, 19.713], [8.756, 6.9, 12.463], [4.033, 6.012, 10.413], [6.236, 3.469, 14.206], [7.079, 5.138, 6.075], [8.254, 9.971, 11.494], [1.261, 4.443, 6.383], [2.966, 4.549, 12.477], [0.442, 7.311, 6.324], [2.886, 0.479, 10.683], [1.574, 8.473, 6.589], [0.241, 3.421, 5.582], [9.214, 2.897, 5.898], [8.681, 4.548, 11.268], [8.537, 1.519, 5.239], [8.112, 7.9, 5.905], [5.745, 7.101, 8.664], [7.882, 7.853, 7.526], [10.353, 6.924, 7.774], [0.273, 3.061, 10.145], [0.372, 10.5, 11.178], [0.058, 7.604, 9.244], [9.521, 10.212, 10.385], [8.938, 6.071, 11.037], [10.388, 6.514, 10.42], [7.291, 6.694, 8.515], [4.309, 4.074, 6.811], [3.236, 7.885, 13.01], [5.729, 4.779, 14.955], [3.362, 9.729, 8.321], [4.557, 2.524, 7.124], [8.149, 4.062, 5.514], [8.451, 0.153, 7.387], [8.473, 1.536, 8.256], [9.566, 8.874, 9.523], [3.238, 0.686, 9.115], [7.405, 5.312, 7.667], [1.512, 8.281, 9.282], [3.285, 7.091, 7.887], [7.002, 2.208, 8.325], [9.685, 7.836, 5.471], [8.182, 0.857, 12.641], [0.776, 4.607, 14.665], [7.877, 6.697, 9.989], [2.753, 3.788, 10.012], [1.542, 2.161, 12.331], [3.023, 9.207, 13.92], [1.741, 0.601, 11.816], [9.014, 1.052, 9.679], [10.079, 8.385, 16.142], [4.376, 4.826, 8.246], [2.605, 3.016, 13.26], [4.616, 4.619, 16.151], [4.41, 9.978, 14.309], [1.484, 3.264, 9.154], [0.984, 4.418, 8.002], [2.138, 1.803, 8.56], [6.619, 1.086, 12.667], [9.368, 2.627, 7.496], [1.751, 6.034, 14.715], [7.318, 6.586, 5.341], [1.026, 5.926, 5.745], [5.529, 4.662, 5.886], [1.976, 10.015, 19.594], [4.47, 6.549, 21.842], [6.957, 1.302, 23.602], [4.47, 10.048, 21.844], [7.344, 3.12, 19.497], [6.999, 6.549, 21.645], [1.752, 6.545, 21.666], [0.727, 3.01, 18.077], [6.956, 4.8, 23.599], [4.158, 1.295, 23.662], [5.849, 1.192, 20.026], [9.397, 8.297, 23.665], [1.712, 4.795, 23.622], [6.957, 8.305, 23.595], [9.726, 3.042, 21.85], [10.446, 4.821, 16.025], [7.211, 10.089, 19.487], [4.437, 8.32, 18.266], [5.802, 8.424, 19.851], [0.621, 4.814, 19.909], [3.906, 2.146, 13.353], [6.999, 10.056, 21.641], [3.009, 6.546, 23.245], [0.646, 1.329, 20.003], [1.874, 6.597, 19.517], [9.98, 4.58, 18.019], [10.844, 1.294, 22.145], [9.114, 10.283, 15.797], [8.25, 10.047, 23.23], [5.352, 8.108, 16.374], [1.754, 10.047, 21.664], [7.329, 0.582, 15.533], [2.775, 7.135, 17.598], [3.008, 3.044, 23.245], [3.11, 8.224, 19.852], [10.841, 4.794, 22.148], [8.535, 10.045, 17.793], [8.25, 6.546, 23.232], [3.008, 10.046, 23.246], [9.726, 10.045, 21.848], [11.022, 9.956, 18.22], [5.92, 4.718, 19.995], [7.001, 3.045, 21.642], [2.044, 3.076, 19.564], [9.191, 2.0, 12.429], [8.019, 7.194, 17.685], [8.249, 3.043, 23.231], [4.157, 8.296, 23.661], [5.588, 4.798, 22.126], [9.931, 1.35, 18.311], [7.096, 6.579, 19.517], [1.754, 3.04, 21.663], [4.472, 3.047, 21.846], [4.518, 1.287, 18.522], [5.813, 9.918, 15.651], [3.132, 4.961, 19.398], [5.587, 8.3, 22.124], [5.589, 1.298, 22.125], [7.081, 5.464, 15.569], [1.713, 8.297, 23.622], [9.396, 4.793, 23.663], [10.594, 4.503, 13.228], [10.842, 8.296, 22.147], [8.391, 5.021, 19.357], [3.366, 10.09, 18.052], [3.417, 2.893, 18.033], [1.713, 1.298, 23.622], [9.399, 1.293, 23.664], [7.254, 8.456, 14.797], [9.727, 6.546, 21.853], [4.156, 4.798, 23.66], [8.341, 8.355, 19.868], [3.125, 1.281, 19.949], [5.823, 10.239, 17.784], [1.938, 3.446, 14.666], [3.327, 6.196, 13.593], [1.342, 7.394, 16.2], [6.878, 7.07, 16.254], [10.838, 6.624, 17.972], [9.684, 8.349, 18.344], [10.061, 3.453, 11.779], [5.5, 6.422, 18.22], [10.146, 1.236, 16.288], [2.286, 8.85, 15.319], [4.683, 4.545, 18.112], [8.978, 10.258, 13.692], [11.066, 8.224, 20.015], [8.134, 8.549, 13.064], [8.716, 3.017, 17.965], [5.033, 5.845, 13.922], [5.15, 3.642, 11.277], [5.942, 2.899, 18.103], [5.576, 2.623, 12.774], [2.055, 10.22, 13.101]]}, "run_times": ["melt and quench of 2 cells with the learned potential PET-MAD, 64 runs (166 atoms): 2,485 to 5,979 s each on 4 vCPUs (AMD EPYC, Intel Xeon).", "r²SCAN relaxation, 128 runs (166 atoms): 150 to 1,558 s each on 16 vCPUs (AMD EPYC, Intel Xeon).", "HSE06 single point, 4 runs (166 atoms): 434 to 637 s each on 16 vCPUs (AMD EPYC)."]}